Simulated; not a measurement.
{"formula": "Ga2O3", "space_group": "R-3c", "property": "barrier to an ion's migration", "of": {"ion": "Ga", "charge": 3, "mechanism": "vacancy", "path": "the easiest"}, "method": {"name": "r²SCAN in a supercell, on paths from nudged elastic bands in the learned potential PET-MAD", "program": "The DFT code, with UPET 0.3.1 and ASE 3.30 for the paths"}, "notes": ["The barrier is the least energy, above the lowest form of one isolated vacancy, at which the hops that were found join into an endless path. The energy to make the vacancy, its binding to other defects, and zero-point motion are left out.", "The potential's own values and the hops' lengths come from structures that the learned potential PET-MAD relaxed and DFT didn't. The potential was trained on r²SCAN, and has no notion of charge.", "Within one search, any second potential only recalculates the energies, with no atom moved, and its figures aren't given here.", "Fixed settings of the search for hops, unless a run says otherwise: BFGS relaxes the defect's forms to 0.015 eV/Å or for 150 steps, whichever comes first. A band starts with 5 to 9 images between its ends, and has springs of 1 eV/Å² and the improved tangent. FIRE moves it to 0.3 eV/Å or for 25 steps, and then, with its top image climbing and looser limits for the others, to 0.04 eV/Å or for 80 steps. A band that passes a resting place is split there. A top image that hasn't settled is then moved on its own, by BFGS. A hop is given up if its ends relax to other places, if over 0.12 eV/Å is left on its top image, or if an atom jumps over 2.2 Å between images. In a larger cell BFGS relaxes each form and saddle to 0.01 eV/Å or for 110 steps, with a saddle kept from moving along its band. Any band still running 120 minutes into the search is stopped, and so is any relaxation at 180 minutes.", "Fixed settings of DFT's correction of a hop: it takes up to 10 quasi-Newton steps, which start from the potential's force constants and move no atom over 0.2 Å. They end once the next is predicted to change the energy by under 0.02 eV, or 0.06 after the last that is allowed, and that change is added. A saddle whose first forces reach 0.15 eV/Å (rms) is also tested by a step off it.", "The remaining notes are on the crystal's structure and ground state.", "The measured crystal that matches it was made under high pressure, and may be only metastable at normal pressure.", "A real form can lie above another if it is made at high pressure or temperature. DFT can also misrank two forms, as r²SCAN puts rutile above anatase, and hcp Co above bcc.", "The gap in r²SCAN is typically 20 to 30% too narrow, by our tests."], "caution": "Some of these results are doubtful; see the notes after them.", "values": {"barrier_eV": 1.69, "path_crosses_the_crystal": "in all three directions", "hops_calculated_in_DFT": [{"between": "the plain vacancy and the plain vacancy", "length_Å": 3.32, "saddle_above_the_lowest_form_eV": 1.69}, {"between": "the split vacancy and the split vacancy", "atoms_move_by_Å": [2.83, 1.93, 1.93], "saddle_above_the_lowest_form_eV": 1.71}, {"between": "the plain vacancy and the plain vacancy", "length_Å": 2.94, "saddle_above_the_lowest_form_eV": 1.78}, {"between": "the plain vacancy and the plain vacancy", "length_Å": 2.83, "direction": "along c", "saddle_above_the_lowest_form_eV": 2.0}, {"between": "the split vacancy and the plain vacancy", "atoms_move_by_Å": [2.83, 1.93], "saddle_above_the_lowest_form_eV": 2.2}], "energy_above_the_lowest_form_eV": {"the split vacancy": 0.0, "the plain vacancy": 0.36}, "neighbours_of_the_moving_ion": {"at_the_limiting_saddle": "3 O at 1.71 to 1.91 Å", "nearest_other_atom_there": "O at 2.19 Å", "nearest_O_there_had_they_not_moved": "1.47 to 1.93 Å", "nearest_O_when_it_is_on_its_lattice_site": "6 at 1.93 to 2.07 Å"}, "by_the_learned_potential_alone": {"barrier_without_size_correction_eV": null, "energies_along_the_limiting_hop_without_size_correction_eV": [0.23, 0.44, 1.27, 1.64, 1.5, 1.65, 1.17, 0.47, 0.24], "limiting_hop_bows_by_Å": 0.4}}, "structure": {"cell": {"a": 4.984, "c": 13.443}, "sites": [["Ga", "12c", 0, 0, 0.1446], ["O", "18e", 0.3036, 0, 0.25]], "relaxed_in": "r²SCAN", "starting_structure": "a measured one from the Crystallography Open Database"}, "ground_state": {"method": "r²SCAN", "program": "dft", "energy_above_hull_meV_per_atom": 18, "magnetic_order": "none"}, "notes_on_the_results": {"notes": ["The supercell has 80 atoms and repeats every 10.0 Å, with the crystal's lattice held. The vacancy is made by removing Ga³⁺, against a uniform background charge, so no polaron goes with it. A real vacancy may take a lower charge than that.", "As the potential relaxes it in this supercell, without DFT, the vacancy is split, with one Ga between two empty sites that lie 3.89 Å apart (that Ga has 6 O at 2.00 Å and 6 Ga at 2.94 Å). It is 0.23 eV higher on a single site.", "The path that was followed crosses the crystal in the ab plane. With other hops, which only the potential followed here and puts no higher than the limiting one, a path crosses the crystal in all three directions.", "The barrier isn't corrected for the strain between the defect and its periodic copies, which is often worth 0.1 eV. The potential's correction, from a cell of 320 atoms (14.6 Å), wasn't applied, since its energies, on structures that it relaxed and DFT didn't, shift there against each other by up to 0.39 eV, which is more than strain would explain, so the cell's size may matter more than usual. By a sum over point charges, the charge's interaction with its copies makes the barrier too low by about 1.0 eV divided by the static permittivity, which wasn't calculated.", "In the potential, and before any correction for the cell's size, the limiting hop has a resting place on the way, 0.15 eV below the saddle.", "On the potential's vacancy and saddle, r²SCAN found forces of 0.35 eV/Å (rms). Relaxing them in r²SCAN moved atoms by up to 0.06 Å. That took 2 steps for the vacancy and 2 steps for the saddle.", "Joining hops into one network in all three directions takes 1.69 eV, by a calculation that rests partly on structures which only the potential relaxed.", "The potential's own barrier has no value, since the vacancy's forms shift against each other by 0.27 eV between supercells of 80 and 320 atoms. Taken as they stand, its energies give 1.65 eV in this supercell.", "The search follows a limited number of forms and hops, and can miss a lower path. Of 11 candidate hops, 9 were followed to a saddle, and 3 of those proved to be several hops in a row.", "The remaining notes are on the crystal's structure and ground state.", "The crystal lies 18 meV per atom above another structure of this formula, a measured one (COD 2004987) in space group C2/m."]}, "run_times": {"this_property": ["The learned potential PET-MAD, relaxations and nudged elastic bands for a vacancy's hops (79 atoms, at least 9 paths, minima and saddles relaxed again with 319 atoms): 20 min on 16 vCPUs (Intel Xeon).", "The learned potential PET-MAD, finite-difference Hessian to precondition DFT's steps, 7 runs (79 atoms): 78 s to 2.1 min each on 4 vCPUs (AMD EPYC), summing to 12 min.", "r²SCAN single point, 26 runs (79 atoms, 1 k-point, charged cell): 16 to 54 s each on 4 vCPUs, summing to 9.1 min.", "Together these used 6.6 vCPU-hours."]}}